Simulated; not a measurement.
{"formula": "Rb2PdO2", "space_group": "Immm", "property": "band gap", "method": {"name": "HSE06, without phonons or spin–orbit coupling, but for the values that name the coupling", "program": "dft", "known_error": "We have no test on such crystals, and in our tests on nine compounds of Pd, Pt or Ir without moments, none an oxide, fluoride or chloride, HSE06 missed the measured gap by 0.3 eV on average, either way."}, "notes": ["If this gap lies between the filled and the empty d levels of Pd, excitations within that shell can absorb light far below it.", "Coordinates of k are in the reciprocal axes of the conventional cell."], "values": {"band_gap_eV": 3.01, "gap_type": "indirect", "valence_top_at": "zone-boundary point k = (0.5, 0, 0.5)", "conduction_bottom_at": "zone-boundary point k = (0.5, 0.5, 0.5)", "least_direct_gap_eV": 3.24, "least_direct_gap_at": "zone-boundary point k = (0.5, 0.5, 0.5)", "band_gap_with_spin_orbit_eV": 3.01}, "structure": {"cell": {"a": 3.198, "b": 6.205, "c": 9.015}, "sites": [["Rb", "4i", 0, 0, 0.322], ["Pd", "2b", 0, 0.5, 0.5], ["O", "4g", 0, 0.2128, 0]], "relaxed_in": "r²SCAN", "starting_structure": "a calculated one, made by putting other elements into a structure from the Materials Project or the Crystallography Open Database and relaxing it with the learned potential PET-OMat"}, "ground_state": {"method": "r²SCAN", "program": "dft", "energy_above_hull_meV_per_atom": 0, "band_gap_eV": 1.53, "magnetic_order": "none"}, "notes_on_the_results": {"notes": ["Spin–orbit coupling doesn't change the gap in r²SCAN on this structure, and so is taken not to change HSE06's."]}, "run_times": {"this_property": ["HSE06 single point (5 atoms, 128 k-points): 8 s on 16 vCPUs (AMD EPYC).", "r²SCAN+SOC single point with band energies (5 atoms, 128 k-points, with a search for the band edges over many further k-points): 20 s on 16 vCPUs (Intel Xeon).", "Together these used 7.5 vCPU-minutes.", "Of these, the runs added for a study of the band edges with spin–orbit coupling (methods run: r²SCAN+SOC) used 5.3 vCPU-minutes.", "A calculation may also rest on runs that weren't added for it."]}}